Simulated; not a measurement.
{"formula": "La2MnTiO6", "space_group": "P2_1/c", "property": "electronic permittivity and Born charges", "method": {"name": "HSE06 perturbation theory, with the ions held, on the structure from r²SCAN+U (U = 1.7 eV on Mn and 1.4 eV on Ti), in its magnetic order", "program": "dft", "known_error": "In our tests of HSE06 on 15 magnetic insulators, beside four in which it gave no value or didn't finish, the electronic permittivity was typically 6% from the measured one, and no crystal's mean error was much over 10%, except in two compounds of Eu, whose values were 20 and 51% too high."}, "notes": ["The indices and the reflectance, at normal incidence, hold well below the gap and above the vibrations, and the polarisability is by Clausius and Mossotti's relation. A single permittivity is a mean over directions, and the single index and the reflectance follow from the mean electronic permittivity. The principal indices are listed lowest first, and the birefringence is their spread.", "Tensors have x along a and y in the plane of a and b, and a Born tensor is that of the atom at its site's listed position, with a row for each direction of the field. An element's sites are numbered in the structure's order.", "The structure's stability wasn't tested in HSE06.", "The remaining notes are on the crystal's structure and ground state.", "In our tests on oxides of divalent Mn or Ni, the gap in r²SCAN with a U was mostly too narrow, by up to 1.8 eV.", "r²SCAN+U can choose the wrong magnetic order, or give one to a crystal that really has none."], "structure": {"cell": {"a": 5.606, "b": 5.723, "c": 9.736, "beta": 125.04}, "sites": [["La", "4e", 0.259, 0.0447, 0.7492], ["Mn", "2a", 0, 0, 0], ["Ti", "2d", 0.5, 0, 0.5], ["O", "4e", 0.1718, 0.0281, 0.2621], ["O", "4e", 0.2644, 0.6944, 0.0457], ["O", "4e", 0.3576, 0.2181, 0.0502]], "relaxed_in": "r²SCAN+U (U = 1.7 eV on Mn and 1.4 eV on Ti)", "starting_structure": "a calculated one from the Materials Project"}, "values": {"electronic_permittivity": 4.81, "refractive_index": 2.19, "principal_refractive_indices": [2.178, 2.195, 2.207], "birefringence": 0.029, "reflectance_below_the_gap": 0.14, "electronic_polarisability_Å3_per_formula_unit": 17.1, "electronic_permittivity_tensor": [[4.86, 0, -0.03], [0, 4.82, 0], [-0.03, 0, 4.75]], "born_charges_e": [{"site": "La", "mean": 4.21, "tensor": [[4.39, -0.31, -0.15], [-0.17, 4.2, 0.01], [0.1, 0.17, 4.03]]}, {"site": "Mn", "mean": 2.62, "tensor": [[2.62, -0.14, 0.19], [0.06, 2.64, 0.06], [-0.1, 0.06, 2.61]]}, {"site": "Ti", "mean": 5.47, "tensor": [[5.52, -0.04, 0.11], [-0.31, 5.41, -0.22], [-0.34, -0.01, 5.48]]}, {"site": "O1", "mean": -2.76, "tensor": [[-2.65, -0.27, -0.44], [-0.27, -2.19, 0.18], [-0.41, 0.18, -3.45]]}, {"site": "O2", "mean": -2.73, "tensor": [[-3.19, 0.54, 0.22], [0.52, -2.71, -0.09], [0.28, -0.01, -2.3]]}, {"site": "O3", "mean": -2.76, "tensor": [[-2.62, -0.55, 0.22], [-0.58, -3.33, 0.42], [0.25, 0.44, -2.32]]}]}, "ground_state": {"method": "r²SCAN+U", "program": "dft", "energy_above_hull_meV_per_atom": 0, "magnetic_order": "antiferromagnetic"}, "run_times": {"this_property": ["HSE06 single point (40 atoms, 12 k-points, spin-polarised): 60 s on 16 vCPUs (AMD EPYC).", "HSE06 DFPT permittivity and Born charges with their ground state (40 atoms, 12 k-points, spin-polarised): 27 min on 32 vCPUs (AMD EPYC).", "Together these used 15 vCPU-hours."]}}